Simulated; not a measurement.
{"formula": "NaCdAsO4", "space_group": "Pnma", "property": "electronic permittivity and Born charges", "method": {"name": "HSE06 perturbation theory, with the ions held, on the structure from r²SCAN", "program": "dft", "known_error": "In our tests of HSE06 on 19 crystals without moments, the electronic permittivity was typically 2% from the measured one, and at worst 35% too low."}, "notes": ["The indices and the reflectance, at normal incidence, hold well below the gap and above the vibrations, and the polarisability is by Clausius and Mossotti's relation. A single permittivity is a mean over directions, and the single index and the reflectance follow from the mean electronic permittivity. The principal indices are listed lowest first, and the birefringence is their spread.", "Tensors have x along a and y in the plane of a and b, and a Born tensor is that of the atom at its site's listed position, with a row for each direction of the field. An element's sites are numbered in the structure's order.", "The structure's stability wasn't tested in HSE06.", "The remaining notes are on the crystal's structure and ground state.", "The gap in r²SCAN is typically 20 to 30% too narrow, by our tests."], "structure": {"cell": {"a": 11.174, "b": 6.562, "c": 5.226}, "sites": [["Na", "4a", 0, 0, 0], ["Cd", "4c", 0.2182, 0.25, 0.4889], ["As", "4c", 0.3996, 0.25, 0.9348], ["O", "4c", 0.0402, 0.25, 0.6858], ["O", "4c", 0.3964, 0.25, 0.2559], ["O", "8d", 0.1714, 0.5486, 0.2934]], "relaxed_in": "r²SCAN", "starting_structure": "a measured one from the Crystallography Open Database"}, "values": {"electronic_permittivity": 2.92, "refractive_index": 1.71, "principal_refractive_indices": [1.699, 1.71, 1.717], "birefringence": 0.018, "reflectance_below_the_gap": 0.068, "electronic_polarisability_Å3_per_formula_unit": 8.92, "electronic_permittivity_tensor": [[2.95, 0, 0], [0, 2.92, 0], [0, 0, 2.89]], "born_charges_e": [{"site": "Na", "mean": 1.08, "tensor": [[0.99, -0.2, 0.03], [-0.13, 1.01, -0.08], [-0.02, 0, 1.25]]}, {"site": "Cd", "mean": 2.49, "tensor": [[2.64, 0, 0.01], [0, 2.61, 0], [-0.03, 0, 2.23]]}, {"site": "As", "mean": 3.24, "tensor": [[3.32, 0, -0.18], [0, 3.24, 0], [0.24, 0, 3.17]]}, {"site": "O1", "mean": -1.68, "tensor": [[-2.49, 0, -0.19], [0, -1.25, 0], [-0.01, 0, -1.31]]}, {"site": "O2", "mean": -1.63, "tensor": [[-1.41, 0, 0.28], [0, -1.19, 0], [0.27, 0, -2.3]]}, {"site": "O3", "mean": -1.75, "tensor": [[-1.52, 0.29, 0.29], [0.41, -2.21, -0.03], [0.31, 0.03, -1.52]]}]}, "ground_state": {"method": "r²SCAN", "program": "dft", "energy_above_hull_meV_per_atom": 0, "magnetic_order": "none"}, "run_times": {"this_property": ["HSE06 single point (28 atoms, 12 k-points): 32 s on 16 vCPUs (Intel Xeon).", "HSE06 DFPT permittivity and Born charges with their ground state (28 atoms, 12 k-points, further k-points of its own for the field's response): 84 s on 16 vCPUs (AMD EPYC).", "Together these used 31 vCPU-minutes."]}}